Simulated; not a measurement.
{"formula": "BaAg2InTe4", "space_group": "I-42m", "property": "optical response and colour of a metal", "method": {"name": "r²SCAN+rVV10", "program": "dft", "known_error": "In our tests on 21 metals, its reflectance near 633 nm missed the measured one by 4 percentage points in the median, but by 19 to 28 in copper, TiN and AuAl₂, and in an earlier test by 38 in VN."}, "notes": ["The spectrum is that of independent particles, without local fields or spin–orbit coupling. The free electrons' damping isn't calculated, but taken as 0.1 eV. The transitions between bands are smeared by 0.1 eV, and their lifetimes, which would smooth peaks and dips, are left out.", "A reflectance is a flat surface's at normal incidence, and the colour is that of its mirror reflection in daylight. They and ε are means over polarisations. The film is free-standing and has that mean ε, and the sunlight is AM1.5G. The sphere is far smaller than the wavelength, and a value for a range is a mean over photon energy. The dip is the lowest clear local minimum from 390 to 750 nm, and its place is only rough.", "r²SCAN+rVV10 puts the filled d bands of Ag too high, so any transitions from them begin too low, in a true metal by some tenths of an eV.", "The lowest plasmon is taken as the first energy at which ε₁ rises through zero with an ε₂ under 2, or under 5 if that zero is sharp. The strongest peak of energy loss can lie far higher. Over 8 eV ε₁ often grazes zero, so the plasmon can be many eV wide, and another zero could have counted. Its energy hasn't been tested against measurement."], "structure": {"cell": {"a": 7.737, "c": 8.678}, "sites": [["Ag", "4d", 0, 0.5, 0.25], ["Ba", "2a", 0, 0, 0], ["In", "2b", 0, 0, 0.5], ["Te", "8i", 0.2095, 0.2095, 0.3146]], "relaxed_in": "r²SCAN+rVV10", "starting_structure": "a calculated one from the Alexandria database"}, "values": {"unscreened_plasma_energy_of_free_electrons_eV": 2.14, "least_unscreened_plasma_energy_over_polarisations_eV": 1.03, "polarisation_of_plasmon_and_onset": "across c", "lowest_plasmon_eV": 12.35, "interband_onset_eV": null, "reflectance_percent": {"450 nm": 32, "550 nm": 31, "633 nm": 30, "650 nm": 30}, "permittivity_at_633_nm": {"ε1": 10, "ε2": 4.7}, "dip_in_reflectance": {"wavelength_nm": 440, "reflectance_percent": 32}, "interband_ε2": {"0.5 eV": 6.7, "0.75 eV": 3.0, "1 eV": 1.7, "1.25 eV": 1.5, "1.5 eV": 1.8, "2 eV": 4.9, "3 eV": 7.6, "5 eV": 9.1}, "colour_CIELAB": {"L*": 63, "a*": 0, "b*": -3, "C*": 3}, "sunlight_absorbed_by_an_opaque_piece_percent": 71, "daylight_through_a_10_nm_film_percent": 51, "width_of_hyperbolic_range_eV": 0.01, "absorption_of_a_small_sphere_in_water_um2_per_um3": {"400 to 700 nm": 8.4, "700 to 1350 nm": 2.7}, "mean_interband_ε2_from_800_to_2500_nm": 2.6}, "ground_state": {"method": "r²SCAN+rVV10", "program": "dft", "energy_above_hull_meV_per_atom": 55, "magnetic_order": "none"}, "notes_on_the_results": {"notes": ["The free electrons' plasma energy is 2.14 eV (2.5 across c and 1.0 along c). The plasmon is given for light polarised across c, where the crystal conducts best. That polarisation's ε₁ first rises through zero at 0.85 eV, but with an ε₂ of 3.9 that is too damped to count as a plasmon. With such a loss a zero counts only if its width is under a fifth of its energy, and this one's width is 0.28 eV, which depends on the assumed damping. The lowest zero that is sharp, or has little loss, is the plasmon at 12.35 eV.", "Up to 8 eV, the mean ε₂ of the transitions between bands has local peaks of 6.7 at 0.5 eV, 9.8 at 2.6 eV and 9.7 at 3.6 eV. For light polarised across c, the ε₂ of the transitions between bands is already over 1 at 0.3 eV, the lowest energy that is looked at, so no onset is given. A clear window, in which it stays under 1 just above the plasmon, is looked for only where the plasmon lies under 5 eV.", "At 633 nm, depending on the polarisation, it reflects 33% across c and 25% along c, a contrast of 8 points.", "Between 0.5 and 5 eV, a small sphere of it in water absorbs with its most prominent peak at 0.78 eV, where its cross-section for each volume is 11 μm² per μm³ and ε is −2.0 + 4.9i for the polarisation that absorbs most. By 5 eV that cross-section has risen further, to 42. The sphere's plasmon needs ε₁ near −3.5 and a small ε₂.", "From 5.10 eV to 5.84 eV, ε₁ is negative for one polarisation and positive for another, and that is the widest of several such stretches. But to count as hyperbolic it has to be larger in size than ε₂ in both, and no such range is 0.05 eV wide. Within that stretch it comes nearest at 5.59 eV, where ε is −1.9 + 7.4i across c and 2.7 + 10i along c."]}, "run_times": {"this_property": ["r²SCAN+rVV10 single point with independent-particle optics (8 atoms, 256 k-points, 138 bands, k·p interpolation between the k-points): 66 s on 4 vCPUs (AMD EPYC)."]}}